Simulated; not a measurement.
{"formula": "ScRu2", "space_group": "Fd-3m", "property": "magnetic ground state among collinear orders", "method": {"name": "r²SCAN", "program": "dft", "known_error": "On metals with no moment on V to Ni or in an f shell in our tests, it told rightly whether a magnet has a net moment or is an antiferromagnet in 4 of 7, gave moments to 7 of 18 that have no magnetic order, and made weak magnets' moments several times too large. Its competing phases and elements may have used any of our builds. Put on one zero, their energies agreed within 0.13 meV per atom in nine of ten, but about one magnetic run in fifty ended in another state."}, "notes": ["The moments are spins alone, and a site's is that within a sphere whose radius is about 0.4 of its atom's shortest bond."], "caution": "Some of these results are doubtful; see the notes after them.", "values": {"magnetic_order": "ferromagnetic", "kind_of_order_is_decided_in_this_method": false, "net_moment_μB_per_formula_unit": 0.3, "magnetisation_T": 0.071, "site_moments_μB": {"Sc": -0.07, "Ru": 0.2}, "spin_polarisation_at_fermi_level_percent": -40, "list_of_orders": [{"order": "parallel spins", "energy_meV_per_magnetic_atom": 0}, {"order": "no moments", "energy_meV_per_magnetic_atom": 3.8}]}, "structure": {"origin_choice": 2, "cell": {"a": 7.295}, "sites": [["Sc", "8a", 0.125, 0.125, 0.125], ["Ru", "16d", 0.5, 0.5, 0.5]], "relaxed_in": "r²SCAN", "starting_structure": "a calculated one from the Open Quantum Materials Database"}, "ground_state": {"method": "r²SCAN", "program": "dft", "energy_above_hull_meV_per_atom": 45}, "notes_on_the_results": {"notes": ["By their coarse meshes of k-points, the list's energies can be several meV off.", "The polarisation is averaged over about 0.1 eV, and is negative since it favours the minority spin.", "The crystal lies 45 meV per atom above another structure of this formula, one from the Materials Project in space group P6_3/mmc.", "The magnetic order is undecided, since the lowest states are too close to rank with confidence. The values are for one of them. DFT often gives a metal weak moments that the real one lacks, so this one's may not be real.", "This is the lowest state found from seven collinear starts. The list's distances and energies, per Ru, are from rougher runs with fewer k-points, on the structure relaxed from parallel spins. With the full k-points, and relaxed only where that promised a gain, the best other state lies 2.6 meV per Ru higher."]}}